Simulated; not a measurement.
{"formula": "CaZn2Al5", "space_group": "Immm", "property": "relaxed structure and formation energy", "method": {"name": "r²SCAN", "program": "dft", "known_error": "On alloys and other crystals with few anions or none in our tests, it missed measured formation enthalpies by 0.05 eV per atom and volumes by 1.5% on average. Its competing phases and elements may have used any of our builds. Put on one zero, their energies agreed within 0.13 meV per atom in nine of ten, but about one magnetic run in fifty ended in another state."}, "notes": ["A learned potential took the relaxation's first steps, and DFT finished it. No distortion of lower symmetry was looked for, except any that an order of spins or orbitals brings, so the crystal may be unstable against one.", "The hull is built from a list of measured and predicted phases of these elements, in the same method. Most of those were relaxed by a learned potential and then loosely by DFT, which in a few left the potential's cell as it was.", "The states at the Fermi level are averaged over about 0.1 eV.", "A label such as Al1 counts that element's sites, in the structure's order.", "The formation energy is relative to fcc Ca, hcp Zn and fcc Al.", "Our list of phases has no other structure of this formula, so none was compared."], "values": {"formation_energy_eV_per_atom": -0.157, "energy_above_hull_meV_per_atom": 55, "cohesive_energy_eV_per_atom": 3.03, "band_gap_eV": 0.0, "states_at_fermi_level_per_eV_per_atom": 0.25, "unenhanced_sommerfeld_coefficient_mJ_per_K2_per_mol_of_atoms": 0.58, "density_g_per_cm3": 3.47, "volume_Å3_per_atom": 18.27, "magnetic_order": "none", "dimensions_of_bonding": 3, "is_polar": false, "nearest_neighbours_Å": {"Zn–Al": 2.51, "Ca–Zn": 3.11}, "neighbours": {"Ca": "4 Zn at 3.11 Å and 14 Al (8 at 3.38, 2 at 3.68 and 4 at 3.76 Å)", "Zn": "7 Al (2 at 2.51, 1 at 2.54 and 4 at 2.69 Å) and 2 Ca at 3.11 Å", "Al1": "2 Zn at 2.54 Å (180° apart), 8 Al at 2.82 Å and 2 Ca at 3.68 Å", "Al2": "3 Zn (1 at 2.51 and 2 at 2.69 Å), 6 Al at 2.73 to 3.07 Å and 2 Ca at 3.38 Å"}, "lowest_mixture_of_other_formulas": [{"formula": "CaZn2Al2", "space_group": "I4/mmm", "share_of_atoms": 0.625, "formation_energy_eV_per_atom": -0.338, "structure_is_from": "the Materials Project"}, {"formula": "Al", "share_of_atoms": 0.375}], "energy_above_that_mixture_meV_per_atom": 55}, "structure": {"cell": {"a": 4.05, "b": 7.365, "c": 9.801}, "sites": [["Ca", "2a", 0, 0, 0], ["Zn", "4j", 0.5, 0, 0.2408], ["Al", "2d", 0.5, 0, 0.5], ["Al", "8l", 0, 0.1853, 0.3571]], "relaxed_in": "r²SCAN", "before_relaxation": {"source": "a calculated one from the Alexandria database", "space_group": "Immm", "cell": {"a": 4.12, "b": 7.335, "c": 9.997}, "sites": [["Ca", "2a", 0, 0, 0], ["Zn", "4j", 0.5, 0, 0.2415], ["Al", "2d", 0.5, 0, 0.5], ["Al", "8l", 0, 0.1848, 0.3603]]}}, "notes_on_the_results": {"notes": ["No moments survive from a start with parallel spins."]}, "run_times": {"relaxation_and_ground_state": ["The learned potential PET-MAD, first guess at the structure, which DFT may not use (8 atoms): 24 s on 4 vCPUs (Intel Xeon).", "r²SCAN single point, 4 runs (8 atoms): from 5 s (288 k-points, light settings) to 11 s (576 k-points) on 4 vCPUs (AMD EPYC), summing to 33 s.", "r²SCAN relaxation, 2 runs (8 atoms): 8 s (288 k-points, 6 steps) and 10 s (576 k-points, 4 steps) on 16 vCPUs (AMD EPYC).", "r²SCAN single point with band energies (8 atoms, 288 k-points, bands at 244 k-points): 7 s on 16 vCPUs (AMD EPYC).", "Together these used 10 vCPU-minutes."]}}